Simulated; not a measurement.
{"formula": "Y2Co2NiB6", "space_group": "Cmmm", "property": "orbital make-up of the electronic states", "method": {"name": "r²SCAN, with Löwdin's projections of the states", "program": "our DFT code", "known_error": "In our tests on 61 crystals, our DFT code and VASP agreed within 0.05 eV on a centre and 1 point on a share nine times in ten, but another choice of orbitals often changes a share by 10 to 60% of itself, and typically moves a centre by 0.1 eV, or by 0.3 for an early metal's d and 0.7 for a metal's p."}, "notes": ["Our DFT code projects the states on free atoms' orbitals, made orthogonal by Löwdin's method, and our own script averages over energy, so counts and shares are approximate.", "A shell's centre is the mean energy of the middle 80% of its filled states, over all its element's atoms, and its marks are the means around their 10% and 90% points. Its count includes its share of the bonds, so a formally empty shell has one too.", "Energies are from the Fermi level, and states are counted down to −12 eV, or −17 for Y 4d and B 2p. A shell may have gaps between its marks, so its centre is a mean and needn't be a level. Weight in a distant band can pull a mark far out, and the centre too.", "Densities of states are of both spins, and are converged to about 5%, except beside narrow peaks and in dips. Those at the Fermi level are averaged over about 0.1 eV, so beside a steep edge they take in its tail.", "The rest of the states lies in shells that aren't named, such as most elements' outer s, or in no orbital, as between the atoms. Most metals' empty p shells aren't projected on, so their neighbours' counts and shares take in part of that weight.", "The d shell of Y is wide enough to take in part of the neighbours' states, so its weight in the filled states and at the Fermi level can be too high.", "The remaining notes are on the crystal's structure and ground state.", "r²SCAN puts the magnetic metals Cr, Fe and Co too low in energy beside many of their compounds, so one that has been made can seem unstable, most of all where that element is among its competing phases."], "values": {"filled_shells": {"Y 4d": {"electrons_per_atom": 2.0, "centre_eV": -3.5, "lower_mark_eV": -8.9, "upper_mark_eV": -0.8}, "Co 3d": {"electrons_per_atom": 7.8, "centre_eV": -1.81, "lower_mark_eV": -4.0, "upper_mark_eV": -0.6}, "Ni 3d": {"electrons_per_atom": 8.7, "centre_eV": -2.35, "lower_mark_eV": -3.9, "upper_mark_eV": -0.9}, "B 2p": {"electrons_per_atom": 2.6, "centre_eV": -3.99, "lower_mark_eV": -8.6, "upper_mark_eV": -1.0}}, "states_at_the_fermi_level_per_eV_per_atom": 0.33, "mean_states_per_eV_per_atom_in_ranges_from_the_fermi_level": {"−1.5 to 0 eV": 0.82, "−0.3 to 0 eV": 0.32, "0 to 0.3 eV": 0.29, "0 to 1.5 eV": 0.33}, "shares_at_the_fermi_level_percent": {"Co 3d": 36, "B 2p": 30, "Ni 3d": 14, "Y 4d": 13, "the rest": 7}, "states_at_the_fermi_level_per_eV_per_atom_of_its_element": {"Y 4d": 0.24, "Co 3d": 0.65, "Ni 3d": 0.5, "B 2p": 0.18}}, "structure": {"cell": {"a": 7.673, "b": 8.591, "c": 3.462}, "sites": [["Y", "4i", 0, 0.2218, 0], ["Co", "4g", 0.2779, 0, 0], ["Ni", "2c", 0.5, 0, 0.5], ["B", "4h", 0.113, 0, 0.5], ["B", "8q", 0.2327, 0.353, 0.5]], "relaxed_in": "r²SCAN", "starting_structure": "a calculated one, made by putting other elements into a structure from the Materials Project or the Crystallography Open Database and relaxing it with the learned potential PET-OMat"}, "ground_state": {"method": "r²SCAN", "program": "our DFT code", "energy_above_hull_meV_per_atom": 25, "magnetic_order": "none"}, "notes_on_the_results": {"notes": ["Within 1.5 eV of the Fermi level the density of states, per eV and atom and averaged over about 0.1 eV, is highest (1.18) at −1.25 eV. Within 1.5 eV of the Fermi level it is lowest (0.20) at +0.40 eV."]}, "run_times": {"this_property": ["Our DFT code, r²SCAN single point with density of states (11 atoms, 360 k-points, 2,736-point k-mesh for the density of states): 20 s on 16 vCPUs (AMD EPYC)."]}}